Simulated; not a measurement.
{"formula": "BaPdTe", "space_group": "P6_3/mmc", "property": "orbital make-up of the electronic states", "method": {"name": "r²SCAN+rVV10, with Löwdin's projections of the states", "program": "our DFT code", "known_error": "In our tests on 61 crystals, our DFT code and VASP agreed within 0.05 eV on a centre and 1 point on a share nine times in ten, but another choice of orbitals often changes a share by 10 to 60% of itself, and typically moves a centre by 0.1 eV, or by 0.3 for an early metal's d and 0.7 for a metal's p."}, "notes": ["Our DFT code projects the states on free atoms' orbitals, made orthogonal by Löwdin's method, and our own script averages over energy, so counts and shares are approximate.", "A shell's centre is the mean energy of the middle 80% of its filled states, over all its element's atoms, and its marks are the means around their 10% and 90% points. Its count includes its share of the bonds, so a formally empty shell has one too.", "Energies are from the valence-band top, and states are counted down to −12 eV, or −17 for Ba 5p, Te 5s and Te 5p. A shell may have gaps between its marks, so its centre is a mean and needn't be a level. Weight in a distant band can pull a mark far out, and the centre too.", "The shares of the highest filled and the lowest empty state are means over any states that are degenerate with them. Those within 0.3 eV can differ, since a flatter band nearby can outweigh that state.", "The rest of the states lies in shells that aren't named, such as most elements' outer s, or in no orbital, as between the atoms. Most metals' empty p shells aren't projected on, so their neighbours' counts and shares take in part of that weight.", "The empty d shell of Ba is projected on for the shares, and not for the counts.", "The d shell of Ba is wide enough to take in part of the neighbours' states, so its weight in the filled states can be too high.", "These states are calculated without spin–orbit coupling, which would split Ba 5p and Te 5p.", "The remaining notes are on the crystal's structure and ground state.", "Without spin–orbit coupling, a narrow gap in r²SCAN+rVV10 of a compound of Sb, Te, Hg or Tl can be too wide as well as too narrow."], "values": {"filled_shells": {"Ba 5p": {"electrons_per_atom": 6.0, "centre_eV": -14.23, "lower_mark_eV": -14.5, "upper_mark_eV": -13.5}, "Pd 4d": {"electrons_per_atom": 9.6, "centre_eV": -2.92, "lower_mark_eV": -4.6, "upper_mark_eV": -1.8}, "Te 5s": {"electrons_per_atom": 1.8, "centre_eV": -12.07, "lower_mark_eV": -13.5, "upper_mark_eV": -10.1}, "Te 5p": {"electrons_per_atom": 5.0, "centre_eV": -3.83, "lower_mark_eV": -5.3, "upper_mark_eV": -1.6}}, "shares_within_0.3_eV_of_the_valence_band_top_percent": {"Te 5p": 45, "Pd 4d": 41, "Ba 5d": 7, "the rest": 6}, "shares_within_0.3_eV_of_the_conduction_band_bottom_percent": {"Ba 5d": 74, "Te 5p": 6, "Pd 4d": 5, "the rest": 15}, "shares_of_the_highest_filled_state_percent": {"Te 5p": 53, "Pd 4d": 41, "the rest": 6}, "shares_of_the_lowest_empty_state_percent": {"Ba 5d": 82, "Te 5p": 2, "the rest": 15}}, "structure": {"cell": {"a": 4.705, "c": 9.022}, "sites": [["Ba", "2a", 0, 0, 0], ["Pd", "2c", "1/3", "2/3", 0.25], ["Te", "2d", "1/3", "2/3", 0.75]], "relaxed_in": "r²SCAN+rVV10", "starting_structure": "a calculated one from the Alexandria database"}, "ground_state": {"method": "r²SCAN+rVV10", "program": "our DFT code", "energy_above_hull_meV_per_atom": 48, "magnetic_order": "none"}, "notes_on_the_results": {"notes": ["The highest energy at which Ba 5p holds most of the states is −14.04 eV, and the next band begins 1.35 eV above that."]}, "run_times": {"this_property": ["Our DFT code, r²SCAN+rVV10 single point with density of states, 2 runs (6 atoms, 196 k-points, 1,176-point k-mesh for the density of states): 10 to 11 s each on 16 vCPUs (AMD EPYC).", "Of these, the runs added for the analysis of the shells (methods run: r²SCAN+rVV10) used 2.7 vCPU-minutes.", "Of these, the runs added for the analysis of the band edges (methods run: r²SCAN+rVV10) used 2.9 vCPU-minutes.", "A calculation may also rest on runs that weren't added for it."]}}